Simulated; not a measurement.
{"formula": "Y6SnSb2", "space_group": "P-62m", "property": "electric field gradients and quadrupole couplings", "method": {"name": "r²SCAN+rVV10", "program": "our DFT code", "known_error": "In our tests on 74 crystals, none a known magnet or with a U, 83 quadrupole couplings lay typically 10% from the measured ones, but small ones can be far off, and in four salts with nearly degenerate d orbitals Fe's Mössbauer splittings were mostly 1.6 to 3 times too large."}, "notes": ["The gradients are for atoms at rest. Vzz is the tensor's principal value of largest size. A coupling is the size of eQVzz/h, for the isotope's tabulated quadrupole moment Q (Stone, IAEA, INDC(NDS)-0833, 2021). A site's number counts its element's sites in the structure's order.", "Spin–orbit coupling is left out, which can move the gradients at and beside Sn and Sb. In our tests it moved some heavy elements' by next to nothing, and Bi's in Bi₂Se₃ by over half.", "The remaining notes are on the crystal's structure and ground state.", "r²SCAN+rVV10 can give a metal moments that are too large, or that the real one lacks, and can choose the wrong order."], "caution": "Some of these results are doubtful; see the notes after them.", "values": {"sites": {"Y1": {"Vzz_1e21_V_per_m2": -4.81, "asymmetry": 0.02}, "Y2": {"Vzz_1e21_V_per_m2": 4.14, "asymmetry": 0.04}, "Sn": {"Vzz_1e21_V_per_m2": -12.4, "asymmetry": 0.03}, "Sb": {"Vzz_1e21_V_per_m2": 1.62, "asymmetry": 0.75, "Vzz_axis": "along c", "isotope": "121Sb", "quadrupole_coupling_size_MHz": 21.2, "highest_NQR_line_MHz": 5.85}}}, "structure": {"cell": {"a": 8.236, "c": 4.36}, "sites": [["Y", "3f", 0.4065, 0, 0], ["Y", "3g", 0.7439, 0, 0.5], ["Sn", "1a", 0, 0, 0], ["Sb", "2d", "1/3", "2/3", 0.5]], "relaxed_in": "r²SCAN+rVV10", "starting_structure": "a calculated one from the Alexandria database"}, "ground_state": {"method": "r²SCAN+rVV10", "program": "our DFT code", "energy_above_hull_meV_per_atom": 33, "magnetic_order": "ferromagnetic", "kind_of_order_is_decided_in_this_method": false}, "repeats": [{"of": "a calculation of field gradients", "report": ["Electric field gradients at Sb, by VASP in r²SCAN+rVV10, for the crystal at rest. Vzz is the tensor's principal value of largest size, in 10²¹ V/m², and η its asymmetry. C_Q is the size of eQVzz/h, for ¹²¹Sb, which has spin 5/2 and Q = −543 mb. Every atom is held where it was in our DFT code's calculation of the field gradients.", "Sb: Vzz = +1.75 along c and η = 0.72, so ¹²¹Sb has C_Q = 23.0 MHz and its highest NQR line at 6.36 MHz.", "Vzz at other sites: Y1 −4.50 to −2.14, Y2 −2.52 to +3.85, Sn −12.8.", "Spin–orbit coupling is left out, which can move the gradients at and beside Sn and Sb.", "In our tests in r²SCAN, gradients of over 10²¹ V/m² differed between the two codes by 2.5% in the median, and by 14% or more at one site in ten.", "The number of sites follows from the structure, which the repeat holds, so it isn't checked."]}], "notes_on_the_results": {"notes": ["By Löwdin's projections, Sb's p orbital along the axis of Vzz holds 1.30 electrons, and the two across it 1.31 each on average. These counts move charge from anions to cations, so they compare only between sites with like neighbours, and to about 0.03 electron. In our tests an imbalance of under 0.2 electron followed the gradient poorly.", "At Y1, Y2 and Sn, a coarser mesh of k-points may change the gradient by up to a quarter, or by 0.04 × 10²¹ V/m² where it is small.", "The gradients are those of the magnetic state, whose order, uneven filling of the orbitals or slight distortion can give a site a gradient or an asymmetry that the structure's symmetry forbids. Where it makes a site's atoms differ, the largest is given. Vzz runs from −4.81 to −2.29 at Y1 and from −2.67 to +4.14 at Y2. An NQR line leaves out the hyperfine field of that order, which would split it.", "The remaining notes are on the crystal's structure and ground state.", "The magnetic order is undecided, since the lowest states are too close to rank with confidence.", "In its magnetic order, a distortion strains the crystal by up to 0.3% and shifts atoms by up to 0.03 Å, which is averaged out in the structure that is given."]}, "run_times": {"this_property": ["Our DFT code, r²SCAN+rVV10 single point with electric field gradients, 2 runs (9 atoms, spin-polarised): 80 s (792 k-points) and 1.9 min (1,600 k-points) on 16 vCPUs (AMD EPYC).", "Our DFT code, r²SCAN+rVV10 single point (9 atoms, 432 k-points, spin-polarised): 79 s on 16 vCPUs (AMD EPYC).", "Together these used 73 vCPU-minutes."]}}